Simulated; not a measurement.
{"formula": "YCoGeH", "space_group": "P4/nmm", "property": "magnetic ordering temperature, exchange couplings and magnons", "method": {"name": "r²SCAN linear response, with a classical Monte Carlo", "program": "The DFT code and UppASD 6.0.2"}, "notes": ["The spins are turned slightly, with all the electrons free to relax, and the energy is mapped on E = −Σ J e·e over pairs of unit vectors, so a positive J favours parallel spins.", "The Curie–Weiss temperature is much rougher than an ordering temperature, and can have the wrong sign where couplings compete.", "A coupling's neighbours are the number of such pairs that an atom of its first site has, on average."], "caution": "Some of these results are doubtful; see the notes after them.", "structure": {"origin_choice": 2, "cell": {"a": 3.895, "c": 7.376}, "sites": [["Y", "2c", 0.25, 0.25, 0.3356], ["Co", "2a", 0.75, 0.25, 0], ["Ge", "2c", 0.25, 0.25, 0.8262], ["H", "2b", 0.75, 0.25, 0.5]], "relaxed_in": "r²SCAN", "starting_structure": "a calculated one from the Alexandria database"}, "values": {"neel_temperature_K": 174, "mean_field_temperature_K": 431, "curie_weiss_temperature_K": -1040, "model_keeps_the_order": true, "magnon_bandwidth_meV": 255, "fastest_magnon_speed_km_per_s": 88, "mean_spins_with_what_they_induce_μB": {"Co": 0.71}, "chief_couplings": [{"pair": "Co–Co", "distance_Å": 2.75, "neighbours": 4, "spins": "opposed", "J_meV": -42.3}, {"pair": "Co–Co", "distance_Å": 3.9, "neighbours": 4, "spins": "parallel", "J_meV": -12.3}, {"pair": "Co–Co", "distance_Å": 5.51, "neighbours": 4, "spins": "parallel", "J_meV": -6.9}, {"pair": "Co–Co", "distance_Å": 6.16, "neighbours": 8, "spins": "opposed", "J_meV": -1.8}, {"pair": "Co–Co", "distance_Å": 8.34, "neighbours": 8, "spins": "parallel", "J_meV": 0.24}]}, "ground_state": {"method": "r²SCAN", "program": "dft", "energy_above_hull_meV_per_atom": 0, "magnetic_order": "antiferromagnetic"}, "notes_on_the_results": {"notes": ["The state that began with all its spins parallel has lost its moments, and lies 8.0 meV per spin above this order in r²SCAN, which is far less than parallel spins do in the model. So its spins don't follow the model, and none of these values can be relied on.", "In this calculation it is a metal.", "All of one atom's couplings add up to: Co +111 meV. In such a sum each counts as positive where it favours this order. The model fades them out between 12 and 24 Å, and each sum is of the faded ones, though the chief couplings are given whole. In the model, parallel spins lie 190 meV per spin above this order, with the structure held.", "In the model this order is stable against every small turn, so no spiral, canting or other order lies lower.", "Moments this small change their size as they turn, which the model leaves out, so the temperatures may be wrong by a factor of two or more. Couplings that oppose this order cancel 44% of those that favour it. The Monte Carlo's figure is sensitive to errors in that share.", "The magnons are from linear spin-wave theory without anisotropy. The higher magnons would be broadened by the electrons' spin flips. The model holds these small moments at a fixed size, so its magnons may be far off.", "The response is on a k-mesh of 1,183 points, with a smearing of 0.1 eV.", "A metal's distant couplings converge slowly. In our test on 142 metals of up to 16 atoms, by the force theorem, a k-mesh 1.5 times as fine, with the couplings faded out by 36 Å, changed the mean-field temperature by a median 1%. It changed those stiffnesses and magnon speeds that we would give as values by a median 3%, and one in ten by over 14%, and it reversed the order's stability against small turns in 9 of the metals.", "The remaining notes are on the crystal's structure and ground state.", "DFT often gives a metal weak moments that the real one lacks, so this one's may not be real."]}, "run_times": {"this_property": ["r²SCAN single point (8 atoms, 128 k-points, spin-polarised, light settings): 12 s on 4 vCPUs (Intel Xeon).", "r²SCAN single point with exchange couplings (8 atoms, 1,183 k-points, spin-polarised): 4.3 min on 8 vCPUs (Intel Xeon).", "UppASD, classical Heisenberg Monte Carlo temperature scan with the model's ground state and spin waves (2 spins and 1,046 couplings per cell, supercells of some thousands of spins): 7.1 min on 2 vCPUs (AMD EPYC).", "Together these used 50 vCPU-minutes."]}}